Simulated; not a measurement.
{"formula": "PbCdO3", "space_group": "Pnma", "property": "Seebeck coefficient against doping and temperature", "of": {"carriers": "electrons"}, "method": {"name": "Boltzmann equation at a constant relaxation time, on r²SCAN's bands with spin–orbit coupling", "program": "The DFT code and BoltzTraP2 26.3.1", "known_error": "In our tests on 18 doped crystals with gaps under 1 eV in r²SCAN, it missed 76 measured coefficients by 24 μV/K in the median, and nine in ten by under 100. Our checks add no k-points between the lines that a note describes, so a value can occasionally be off by several times what they show, above all where many bands cross near an edge, as in a supercell."}, "notes": ["The undoped values hang on the gap, and the coefficient above all on the assumption that electrons and holes have the same relaxation time.", "Each mass is that of one parabolic band with as many electrons and the same conductivity or Seebeck coefficient. Those are of the electrons alone, and count the undoped crystal's own among them.", "The values without an axis are for grains of all orientations side by side.", "While one sign of carrier conducts, the coefficient depends on how the relaxation time changes with energy, and not on its length. The second set of values has scattering in proportion to the density of states, which in doped crystals missed measurements by more, nearly always falling short, and sometimes had the wrong sign.", "Doping only moves the Fermi level in the static crystal's bands, which is crude at 10²¹ per cm³. Phonon drag and polarons are left out, and whether the crystal can be so doped or so heated isn't calculated.", "The remaining notes are on the crystal's structure and ground state.", "The gap of an oxide of Zn, Cd, In or tetravalent Sn in r²SCAN is often half the real one."], "caution": "Some of these results are doubtful; see the notes after them.", "values": {"net_doping_per_cm3": [1e+18, 1e+19, 1e+20, 1e+21], "seebeck_coefficient_microvolt_per_K": {"300 K": [-206, -82, -24, null], "600 K": [-126, -115, -47, null], "900 K": [-106, -104, -70, null]}, "seebeck_coefficient_with_scattering_by_density_of_states_microvolt_per_K": {"300 K": [null, null, -5, null], "600 K": [null, null, -12, null], "900 K": [-64, -59, -21, null]}, "seebeck_coefficient_by_axis_microvolt_per_K": {"a": {"300 K": [-205, -84, -24, null], "600 K": [-122, -115, -48, null], "900 K": [-102, -102, -71, null]}, "b": {"300 K": [null, null, -23, null], "600 K": [-131, -116, -46, null], "900 K": [-109, -106, -67, null]}, "c": {"300 K": [-204, -82, -24, null], "600 K": [-124, -115, -48, null], "900 K": [-105, -103, -71, null]}}, "conductivity_over_relaxation_time_1e18_per_ohm_m_s": {"300 K": [null, 1.9, 13, null], "600 K": [1.9, 2.6, 12, null], "900 K": [4.8, 5.2, 12, null]}, "conductivity_over_relaxation_time_by_axis_1e18_per_ohm_m_s": {"a": {"300 K": [0.23, 1.6, 11, null], "600 K": [1.6, 2.2, 11, null], "900 K": [4.2, 4.6, 11, null]}, "b": {"300 K": [null, 2.2, 14, null], "600 K": [2.2, 3.0, 14, null], "900 K": [5.5, 6.0, 14, null]}, "c": {"300 K": [0.26, 1.8, 12, null], "600 K": [1.8, 2.5, 12, null], "900 K": [4.6, 5.0, 12, null]}}, "undoped_seebeck_coefficient_microvolt_per_K": {"300 K": -235, "600 K": -127, "900 K": -106}, "undoped_seebeck_coefficient_with_scattering_by_density_of_states_microvolt_per_K": {"300 K": null, "600 K": null, "900 K": -64}, "undoped_seebeck_coefficient_by_axis_microvolt_per_K": {"a": {"300 K": -226, "600 K": -122, "900 K": -102}, "b": {"300 K": null, "600 K": -133, "900 K": -109}, "c": {"300 K": -228, "600 K": -125, "900 K": -105}}, "undoped_conductivity_over_relaxation_time_1e18_per_ohm_m_s": {"300 K": null, "600 K": 1.8, "900 K": 4.8}, "undoped_conductivity_over_relaxation_time_by_axis_1e18_per_ohm_m_s": {"a": {"300 K": 0.12, "600 K": 1.6, "900 K": 4.2}, "b": {"300 K": null, "600 K": 2.2, "900 K": 5.5}, "c": {"300 K": 0.14, "600 K": 1.8, "900 K": 4.6}}, "undoped_carriers_of_each_sign_per_cm3": {"300 K": 6.9e+17, "600 K": 1e+19, "900 K": 3.1e+19}, "fermi_level_above_the_conduction_band_bottom_eV": {"300 K": [0.01, 0.12, 0.45, null], "600 K": [0.1, 0.14, 0.45, null], "900 K": [0.21, 0.22, 0.44, null]}, "conductivity_mass_in_electron_masses": {"300 K": [null, 0.15, 0.23, null], "600 K": [0.16, 0.17, 0.23, null], "900 K": [0.19, 0.19, 0.23, null]}, "seebeck_mass_in_electron_masses": {"300 K": [0.13, 0.13, 0.17, null], "600 K": [0.14, 0.14, 0.17, null], "900 K": [0.15, 0.15, 0.17, null]}, "highest_power_factor_over_relaxation_time_1e10_W_per_m_K2_s": {"300 K": null, "600 K": 3.5, "900 K": 6.2}, "doping_at_that_power_factor_per_cm3": {"300 K": null, "600 K": 2e+19, "900 K": 5e+19}, "seebeck_coefficient_at_that_power_factor_microvolt_per_K": {"300 K": null, "600 K": -101, "900 K": -87}, "with_a_coefficient_of_at_least_100_microvolt_per_K": {"highest_power_factor_over_relaxation_time_1e10_W_per_m_K2_s": {"900 K": 5.9}, "doping_at_that_power_factor_per_cm3": {"900 K": 2e+19}, "seebeck_coefficient_at_that_power_factor_microvolt_per_K": {"900 K": -100}}, "gap_of_these_bands_eV": 0.18}, "structure": {"cell": {"a": 5.763, "b": 8.224, "c": 5.644}, "sites": [["Pb", "4a", 0, 0, 0], ["Cd", "4c", 0.0494, 0.25, 0.4902], ["O", "4c", 0.4245, 0.25, 0.6274], ["O", "8d", 0.1881, 0.5698, 0.684]], "relaxed_in": "r²SCAN", "starting_structure": "a calculated one from the Materials Cloud three-dimensional crystals database, as copied in the data set Massive Atomic Diversity"}, "ground_state": {"method": "r²SCAN", "program": "dft", "energy_above_hull_meV_per_atom": 26, "magnetic_order": "none"}, "notes_on_the_results": {"notes": ["The undoped crystal's own electrons and holes change the coefficient by 10 μV/K or more up to 10¹⁸ per cm³ at 300 K, up to 10¹⁹ at 600 K and up to 10¹⁹ at 900 K, and the second set's often at heavier doping and lower temperature too. Those values hang on the gap, and on giving electrons and holes the same relaxation time. r²SCAN usually makes a gap too narrow.", "The bands have a gap of 0.18 eV, against a gap of 0.17 eV without spin–orbit coupling.", "Within 0.3 eV of their bottom, the conduction bands have minima at Γ (one valley).", "The sums count the calculated bands' states within 1.2 eV of the band edges, with BoltzTraP2's limit on the Fermi function's argument (fd._FD_XMAX) set to 60. For the second set, our script finds the mean squared velocity at each energy in bins of 0.005 meV, on up to eight randomly shifted k-meshes.", "BoltzTraP2 interpolated the bands from 459 k-points that symmetry leaves distinct, and misses further points near the edges by about 2 meV. The crystal's lattice planes lie up to 8.2 Å apart, so each k-point near a band edge was put on a line of 12 across the zone, at right angles to those planes. As a check, the sums were repeated with lines of half as many, and with a Fourier series that is smoother from one line to the next, and on a coarser mesh of the interpolated bands, each time with other random shifts. That changes the given tables of Seebeck coefficients and conductivities by 5% or less, with a coefficient's size taken as at least 86 μV/K and at most 500. Any that it changes by over 5%, or doesn't give, is null, as is an axis's coefficient wherever its conductivity is. So is any mass or power factor that rests on one, or itself changes by over 10%, or whose best doping isn't settled.", "A Seebeck coefficient is also null where the Fermi level would lie over 0.5 eV beyond the gap, which wasn't calculated.", "The highest power factor is sought among the dopings of 10¹⁷ to 10²¹ per cm³ that give the coefficient the carriers' own sign, and leave the Fermi level within 0.5 eV of the gap. At 900 K its coefficient is under 100 μV/K in size, so the carriers' own conduction of heat would leave a poor thermoelectric.", "The remaining notes are on the crystal's structure and ground state.", "The crystal lies 26 meV per atom above another structure of this formula, one built by analogy with a form of CdSnO₃, in space group R-3."]}, "run_times": {"this_property": ["r²SCAN+SOC single point with band energies, 4 runs (20 atoms, 72 k-points): from 16 s (bands at 36 k-points) to 63 s (bands at 21 k-points) on 16 vCPUs, summing to 2.1 min.", "r²SCAN+SOC single point with band energies, 2 runs (20 atoms, 72 k-points, bands at 176 k-points): 2.4 to 3.2 min each on 16 vCPUs (Intel Xeon).", "BoltzTraP2, band interpolation and Boltzmann transport, 4 runs (20 atoms, 18 bands): from 23 s to 64 s (both of those: 459 irreducible k-points) on 4 vCPUs (AMD EPYC), summing to 2.6 min.", "BoltzTraP2, band interpolation and search for valleys (20 atoms, 18 bands, 113 irreducible k-points): 8 s on 4 vCPUs (Intel Xeon).", "Together these used 2.3 vCPU-hours."]}}